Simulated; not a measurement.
{"formula": "VAl", "space_group": "P2_1/m", "property": "magnetic ordering temperature, exchange couplings and magnons", "method": {"name": "r²SCAN linear response, with a classical Monte Carlo", "program": "The DFT code and UppASD 6.0.2"}, "notes": ["The spins are turned slightly, with all the electrons free to relax, and the energy is mapped on E = −Σ J e·e over pairs of unit vectors, so a positive J favours parallel spins.", "The Curie–Weiss temperature is much rougher than an ordering temperature, and can have the wrong sign where couplings compete.", "A coupling's neighbours are the number of such pairs that an atom of its first site has, on average.", "The remaining notes are on the crystal's structure and ground state.", "r²SCAN can give a metal moments that are too large, or that the real one lacks, and can choose the wrong order.", "r²SCAN's large moments on V made several metals' volumes over 5% too large in our tests."], "caution": "Some of these results are doubtful; see the notes after them.", "structure": {"cell": {"a": 2.762, "b": 4.434, "c": 4.803, "beta": 94.74}, "sites": [["V", "2e", 0.0767, 0.25, 0.3437], ["Al", "2e", 0.5115, 0.25, 0.8361]], "relaxed_in": "r²SCAN", "starting_structure": "a calculated one from the Alexandria database"}, "values": {"neel_temperature_K": 2090, "mean_field_temperature_K": 2730, "curie_weiss_temperature_K": -1850, "model_keeps_the_order": true, "magnon_bandwidth_meV": 793, "fastest_magnon_speed_km_per_s": 220, "mean_spins_with_what_they_induce_μB": {"V": 1.91}, "chief_couplings": [{"pair": "V–V", "distance_Å": 2.73, "neighbours": 2, "spins": "opposed", "J_meV": -143.1}, {"pair": "V–V", "distance_Å": 2.76, "neighbours": 2, "spins": "opposed", "J_meV": -104.0}, {"pair": "V–V", "distance_Å": 3.47, "neighbours": 2, "spins": "parallel", "J_meV": -16.2}, {"pair": "V–V", "distance_Å": 3.97, "neighbours": 2, "spins": "opposed", "J_meV": -20.8}, {"pair": "V–V", "distance_Å": 4.43, "neighbours": 2, "spins": "parallel", "J_meV": 13.0}, {"pair": "V–V", "distance_Å": 4.75, "neighbours": 2, "spins": "parallel", "J_meV": 25.5}, {"pair": "V–V", "distance_Å": 4.92, "neighbours": 2, "spins": "parallel", "J_meV": 15.6}]}, "ground_state": {"method": "r²SCAN", "program": "dft", "energy_above_hull_meV_per_atom": 0, "magnetic_order": "antiferromagnetic"}, "notes_on_the_results": {"notes": ["The state that began with all its spins parallel has lost its moments, and lies 128 meV per spin above this order in r²SCAN, which is far less than parallel spins do in the model. So its spins don't follow the model, and none of these values can be relied on.", "Its ordering temperature is far above any that has been measured, so it is probably much too high.", "In this calculation it is a metal.", "All of one atom's couplings add up to: V +705 meV. In such a sum each counts as positive where it favours this order. The model fades them out between 12 and 24 Å, and each sum is of the faded ones, though the chief couplings are given whole. In the model, parallel spins lie 592 meV per spin above this order, with the structure held.", "In the model this order is stable against every small turn, so no spiral, canting or other order lies lower.", "The magnons are from linear spin-wave theory without anisotropy. The higher magnons would be broadened by the electrons' spin flips.", "The response is on a k-mesh of 784 points, with a smearing of 0.1 eV. The DFT code warned that this smearing is too wide for a gap on that mesh, so the couplings may be far from those at 0 K.", "A metal's distant couplings converge slowly. In our test on 142 metals of up to 16 atoms, by the force theorem, a k-mesh 1.5 times as fine, with the couplings faded out by 36 Å, changed the mean-field temperature by a median 1%. It changed those stiffnesses and magnon speeds that we would give as values by a median 3%, and one in ten by over 14%, and it reversed the order's stability against small turns in 9 of the metals."]}, "run_times": {"this_property": ["r²SCAN single point (8 atoms, 126 k-points, spin-polarised, light settings): 10 s on 4 vCPUs (Intel Xeon).", "r²SCAN single point with exchange couplings (8 atoms, 784 k-points, spin-polarised): 17 min on 8 vCPUs (Intel Xeon).", "UppASD, classical Heisenberg Monte Carlo temperature scan with the model's ground state and spin waves (4 spins and 3,956 couplings per cell, supercells of some thousands of spins): 5.2 min on 4 vCPUs (Intel Xeon).", "Together these used 2.6 vCPU-hours."]}}